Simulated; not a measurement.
{"formula": "Ba2TiO4", "space_group": "P2_1/c", "property": "Seebeck coefficient against doping and temperature", "of": {"carriers": "holes"}, "method": {"name": "Boltzmann equation at a constant relaxation time, on HSE06's bands with spin–orbit coupling, as our own script fitted them to its levels and r²SCAN's", "program": "The DFT code and BoltzTraP2 26.3.1"}, "notes": ["BoltzTraP2 interpolated the bands from 168 k-points that symmetry leaves distinct, and misses further points near the edges by about 3 meV.", "Each mass is that of one parabolic band with as many holes and the same conductivity or Seebeck coefficient.", "The values without an axis are for grains of all orientations side by side. In so low a symmetry the axes are the conductivity's principal ones, which are found anew at each doping and temperature.", "While one sign of carrier conducts, the coefficient depends on how the relaxation time changes with energy, and not on its length. The second set of values has scattering in proportion to the density of states, which in doped crystals missed measurements by more, nearly always falling short, and sometimes had the wrong sign.", "The highest power factor is sought among the dopings of 10¹⁷ to 10²¹ per cm³ that give the coefficient the carriers' own sign, and leave the Fermi level within 0.5 eV of the gap.", "Doping only moves the Fermi level in the static crystal's bands, which is crude at 10²¹ per cm³. Phonon drag and polarons are left out, and whether the crystal can be so doped or so heated isn't calculated.", "The remaining notes are on the crystal's structure and ground state.", "In a wide-gap oxide of Ti, V, Nb, Ta, Mo or W, the gap in r²SCAN is typically 0 to 15% below the measured edge of absorption, by our tests."], "caution": "Some of these results are doubtful; see the notes after them.", "structure": {"cell": {"a": 6.148, "b": 7.682, "c": 11.873, "beta": 117.45}, "sites": [["Ba", "4e", 0.0251, -0.0011, 0.3007], ["Ba", "4e", 0.3069, 0.1594, 0.0743], ["Ti", "4e", 0.3434, 0.72, 0.0828], ["O", "4e", 0.1424, 0.6755, 0.6375], ["O", "4e", 0.2591, 0.6813, 0.4281], ["O", "4e", 0.2791, 0.0091, 0.5655], ["O", "4e", 0.3336, 0.2397, 0.8116]], "relaxed_in": "r²SCAN", "starting_structure": "a measured one from the Crystallography Open Database"}, "values": {"net_doping_per_cm3": [1e+18, 1e+19, 1e+20, 1e+21], "seebeck_coefficient_microvolt_per_K": {"300 K": [630, 432, 238, 81], "600 K": [722, 523, 326, 141], "900 K": [772, 574, 376, 184]}, "seebeck_coefficient_with_scattering_by_density_of_states_microvolt_per_K": {"300 K": [567, 369, 177, 14], "600 K": [659, 461, 264, 78], "900 K": [716, 517, 319, 127]}, "seebeck_coefficient_by_axis_microvolt_per_K": {"best conducting": {"300 K": [645, 447, 256, 105], "600 K": [736, 537, 340, 150], "900 K": [773, 574, 376, 178]}, "second": {"300 K": [613, 414, 218, 39], "600 K": [692, 494, 297, 112], "900 K": [754, 556, 358, 170]}, "third": {"300 K": [632, 434, 241, 70], "600 K": [742, 544, 348, 174], "900 K": [818, 620, 423, 238]}}, "conductivity_over_relaxation_time_1e18_per_ohm_m_s": {"300 K": [0.0089, 0.088, 0.85, 5.6], "600 K": [0.0051, 0.051, 0.49, 3.8], "900 K": [0.0032, 0.032, 0.32, 2.7]}, "conductivity_over_relaxation_time_by_axis_1e18_per_ohm_m_s": {"best conducting": {"300 K": [0.013, 0.13, 1.2, 9.9], "600 K": [0.0085, 0.085, 0.84, 7.0], "900 K": [0.0056, 0.056, 0.55, 4.8]}, "second": {"300 K": [0.011, 0.11, 1.1, 5.3], "600 K": [0.0052, 0.052, 0.5, 3.3], "900 K": [0.003, 0.029, 0.29, 2.3]}, "third": {"300 K": [0.0025, 0.025, 0.24, 1.5], "600 K": [0.0015, 0.015, 0.15, 1.2], "900 K": [0.0011, 0.011, 0.11, 1.0]}}, "fermi_level_below_the_valence_band_top_eV": {"300 K": [-0.13, -0.07, -0.01, 0.09], "600 K": [-0.33, -0.21, -0.09, 0.05], "900 K": [-0.56, -0.38, -0.2, -0.01]}, "conductivity_mass_in_electron_masses": {"300 K": [3.2, 3.2, 3.3, 5.1], "600 K": [5.5, 5.5, 5.7, 7.3], "900 K": [8.7, 8.7, 8.9, 10]}, "seebeck_mass_in_electron_masses": {"300 K": [2.9, 2.9, 2.9, 2.8], "600 K": [2.9, 2.9, 2.9, 2.8], "900 K": [2.9, 2.9, 2.9, 2.8]}, "highest_power_factor_over_relaxation_time_1e10_W_per_m_K2_s": {"300 K": 5.5, "600 K": 8.3, "900 K": 9.1}, "doping_at_that_power_factor_per_cm3": {"300 K": 2e+20, "600 K": 6e+20, "900 K": 9e+20}, "seebeck_coefficient_at_that_power_factor_microvolt_per_K": {"300 K": 170, "600 K": 185, "900 K": 193}, "gap_of_these_bands_eV": 5.73}, "ground_state": {"method": "r²SCAN", "program": "dft", "energy_above_hull_meV_per_atom": 0, "magnetic_order": "none"}, "notes_on_the_results": {"notes": ["The bands are r²SCAN's, corrected by a fit to HSE06's own levels at 48 k-points. Near the edges the fit misses a point that is left out of it by about 17 meV, on average.", "The bands have a gap of 5.73 eV, against a gap of 4.80 eV in r²SCAN with spin–orbit coupling.", "Within 0.3 eV of their top, the valence bands have maxima at the zone-boundary point k = (0.5, 0, 0) (one valley), at Γ (one valley, 0.14 eV lower), at a point near k = (0.37, 0, −0.09) (2 valleys, 0.19 eV lower) and at the zone-boundary point k = (0.5, 0, −0.5) (one valley, 0.28 eV lower). Here k is in the reciprocal axes of the conventional cell. Near the conduction band's bottom the fit misses one of HSE06's own levels by 33 meV. Valleys with a barrier of under 15 meV between them count as one."], "on_the_method": {"known_error": "In our only tests with gaps over 1 eV in r²SCAN, on three oxides and TiCoSb, whose gaps reach 2.2 eV, it fell short of all 14 measured coefficients, typically by a third."}}, "run_times": {"this_property": ["r²SCAN+SOC single point with band energies, 7 runs (28 atoms, 24 k-points): from 20 s (bands at 6 k-points) to 76 s (bands at 60 k-points) on 16 vCPUs (AMD EPYC), summing to 5.2 min.", "Gaussian-process model of a hybrid's correction to the bands, 4 runs: 1 to 2 s each on 4 vCPUs (AMD EPYC), summing to 6 s.", "HSE06+SOC single point with band energies, 7 runs (28 atoms, 12 k-points, bands at 6 k-points, light settings): 2.2 to 2.9 min each on 32 vCPUs (AMD EPYC), summing to 18 min.", "BoltzTraP2, band interpolation and Boltzmann transport (28 atoms, 35 bands, 168 irreducible k-points): 5 s on 4 vCPUs (AMD EPYC).", "BoltzTraP2, band interpolation and search for valleys (28 atoms, 35 bands, 168 irreducible k-points): 2 s on 4 vCPUs (AMD EPYC).", "Together these used 11 vCPU-hours."]}}